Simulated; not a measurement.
{"formula": "Y10Sb3Se7", "space_group": "C2/m", "property": "relaxed structure and formation energy", "method": {"name": "r²SCAN+rVV10", "program": "dft"}, "notes": ["A learned potential took the relaxation's first steps, and DFT finished it. No distortion of lower symmetry was looked for, except any that an order of spins or orbitals brings, so the crystal may be unstable against one.", "The values with spin–orbit coupling rest on a further run, with no atom moved. All the others leave it out.", "The hull is built from a list of measured and predicted phases of these elements, in the same method. Most of those were relaxed by a learned potential and then loosely by DFT, which in a few left the potential's cell as it was.", "In our tests the cohesive energies of 22 transition metals missed by 0.4 eV per atom on average, and a compound carries its elements' errors in proportion.", "The states at the Fermi level are averaged over about 0.1 eV.", "A label such as Y1 counts that element's sites, in the structure's order.", "The formation energy is relative to hcp Y (ferromagnetic in r²SCAN+rVV10, unlike the real metal; the moments lower that metal by about 40 meV per Y atom), rhombohedral Sb and trigonal Se.", "Our list of phases has no other structure of this formula, so none was compared."], "values": {"formation_energy_eV_per_atom": -1.85, "energy_above_hull_meV_per_atom": 8, "cohesive_energy_eV_per_atom": 5.39, "band_gap_eV": 0.0, "states_at_fermi_level_per_eV_per_atom": 0.44, "unenhanced_sommerfeld_coefficient_mJ_per_K2_per_mol_of_atoms": 1.03, "density_g_per_cm3": 5.9, "volume_Å3_per_atom": 25.43, "magnetic_order": "none", "formation_energy_with_spin_orbit_eV_per_atom": -1.849, "band_gap_with_spin_orbit_eV": 0.0, "states_at_fermi_level_with_spin_orbit_per_eV_per_atom": 0.44, "dimensions_of_bonding": 3, "is_polar": false, "nearest_neighbours_Å": {"Y–Se": 2.87, "Y–Sb": 2.96}, "neighbours": {"Y1": "5 Se (1 at 2.87, 2 at 2.91 and 2 at 2.92 Å) and 1 Sb at 3.00 Å", "Y2 and Y3": "4 Se at 2.88 to 2.95 Å and 2 Sb at 2.96 to 3.00 Å [YSe₄, with angles of 89 to 179°]", "Sb1 and Sb2": "6 Y at 2.96 to 3.00 Å [octahedron, angles 87 to 94°]", "Se1, Se2, Se3 and Se4": "6 Y at 2.87 to 2.95 Å"}, "lowest_mixture_of_other_formulas": [{"formula": "YSe", "space_group": "Fm-3m", "share_of_atoms": 0.55, "formation_energy_eV_per_atom": -2.041, "structure_is_from": "the Materials Project"}, {"formula": "Y3Sb2Se", "space_group": "Immm", "share_of_atoms": 0.45, "formation_energy_eV_per_atom": -1.634, "structure_is_from": "OQMD"}], "energy_above_that_mixture_meV_per_atom": 8}, "structure": {"cell": {"a": 7.216, "b": 20.785, "c": 7.189, "beta": 109.39}, "sites": [["Y", "4i", 0.2534, 0, 0.7424], ["Y", "8j", 0.2474, 0.3036, 0.2369], ["Y", "8j", 0.2521, 0.1005, 0.2528], ["Sb", "2a", 0, 0, 0], ["Sb", "4h", 0, 0.2968, 0.5], ["Se", "2d", 0, 0.5, 0.5], ["Se", "4g", 0, 0.2, 0], ["Se", "4g", 0, 0.4032, 0], ["Se", "4h", 0, 0.0995, 0.5]], "relaxed_in": "r²SCAN+rVV10", "before_relaxation": {"source": "a guess, made by putting other elements into another crystal's structure, and relaxing or resizing it with learned potentials", "space_group": "C2/m", "cell": {"a": 7.246, "b": 20.846, "c": 7.223, "beta": 109.32}, "sites": [["Y", "4i", 0.2521, 0, 0.7418], ["Y", "8j", 0.2478, 0.3039, 0.2354], ["Y", "8j", 0.2499, 0.1008, 0.2516], ["Sb", "2a", 0, 0, 0], ["Sb", "4h", 0, 0.2971, 0.5], ["Se", "2d", 0, 0.5, 0.5], ["Se", "4g", 0, 0.2002, 0], ["Se", "4g", 0, 0.4036, 0], ["Se", "4h", 0, 0.0993, 0.5]]}}, "notes_on_the_results": {"notes": ["Through its 5 Se, Y1 shares edges with 8 Y, and corners with 9 Y (Y–Se–Y 92 to 180°). Through its 4 Se, Y2 shares edges with 5 Y, and corners with 10 Y (Y–Se–Y 90 to 177°). Through its 4 Se, Y3 shares edges with 4 Y, and corners with 12 Y (Y–Se–Y 89 to 180°). That count leaves out Sb.", "The relaxed crystal is itself among the listed phases, one built by analogy with a form of Sm₁₀Sb₃Se₇.", "No lower state came from starting with parallel or opposed spins."], "on_the_method": {"known_error": "On compounds with a large volume per atom in our tests, it missed measured formation enthalpies by 0.06 eV per atom and volumes by 1.7% on average. Its competing phases and elements may have used any of our builds. Put on one zero, their energies agreed within 0.13 meV per atom in nine of ten, but about one magnetic run in fifty ended in another state."}}, "run_times": {"relaxation_and_ground_state": ["The learned potential PET-MAD, first guess at the structure, which DFT may not use (20 atoms): 11 s on 4 vCPUs (AMD EPYC).", "r²SCAN+rVV10 single point, 13 runs (20 atoms): from 12 s (60 k-points, light settings) to 44 s (60 k-points, spin-polarised, light settings) on 16 vCPUs, summing to 5.5 min.", "r²SCAN+rVV10 relaxation (20 atoms, 75 k-points, 5 steps): 14 s on 16 vCPUs (AMD EPYC).", "r²SCAN+rVV10 single point with band energies (20 atoms, 96 k-points, bands at 166 k-points): 32 s on 16 vCPUs (AMD EPYC).", "r²SCAN+rVV10 single point with density of states (20 atoms, 48 k-points, 384-point k-mesh for the density of states): 21 s on 16 vCPUs (AMD EPYC).", "r²SCAN+rVV10+SOC single point with density of states (20 atoms, 48 k-points, 384-point k-mesh for the density of states): 2.1 min on 16 vCPUs (Intel Xeon).", "Together these used 2.4 vCPU-hours."]}}